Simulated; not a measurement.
{"formula": "MgAg5", "space_group": "P-62m", "property": "Bader charges", "method": {"name": "r²SCAN, with Bader's analysis of the density", "program": "our DFT code", "known_error": "In our tests on over 100 crystals, our DFT code's and VASP's mean charges of an element differed by 0.01 e in the median, and by about 0.3 e at most, in perchlorates, where our DFT code's match a calculation with all the electrons."}, "notes": ["Sites are numbered by element in the order of the structure's list, and are given only where an element's atoms differ by 0.05 e or more.", "A Bader charge is not an oxidation state: in a salt it's usually smaller, and in an alloy it also counts how the atoms share the space.", "Our own script averages the atoms' charges, and gives any maximum of the density on a bond between two like atoms of a non-metal or metalloid to those atoms.", "Electrons between the atoms, as in an electride, count as an atom's unless the density has a maximum there."], "caution": "The crystal's structure or ground state is in some doubt; see the notes after the results.", "values": {"mean_charges_e": {"Mg": 1.57, "Ag": -0.31}, "charges_of_unlike_sites_e": {"Ag1": -0.41, "Ag2": -0.25}, "mean_basin_volumes_Å3": {"Mg": 6.2, "Ag": 19.7}}, "structure": {"cell": {"a": 5.034, "c": 4.761}, "sites": [["Mg", "1a", 0, 0, 0], ["Ag", "2c", "1/3", "2/3", 0], ["Ag", "3g", 0.3335, 0, 0.5]], "relaxed_in": "r²SCAN", "starting_structure": "a calculated one from the Materials Project"}, "ground_state": {"method": "r²SCAN", "program": "our DFT code", "energy_above_hull_meV_per_atom": 7, "magnetic_order": "none"}, "notes_on_the_results": {"notes": ["The remaining notes are on the crystal's structure and ground state.", "Learned potentials relaxed some other structures of this formula and put them higher, and DFT didn't calculate them, so one may still be lower."]}, "run_times": {"this_property": ["Our DFT code, r²SCAN single point with Bader charges (6 atoms, 1,100 k-points): 19 s on 4 vCPUs (Intel Xeon)."]}}